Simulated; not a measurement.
{"formula": "Cr3CAs", "space_group": "Cmcm", "property": "surface energy and work function", "of": {"face": "(1 3 0)", "termination": "As, with 3 Cr at 0.17 Å beneath it as cut"}, "method": {"name": "r²SCAN on a slab", "program": "dft", "known_error": "In our r²SCAN tests on four faces of Fe and Ni, work functions were 0.25 to 1.0 eV too low, and Fe's mean surface energy matched measurement; other magnets' are untested."}, "notes": ["The slab was started in the crystal's magnetic order, and no other was tried at the face.", "The surface stress is rough: in our test on one face of a metal, it went from 0.8 to 1.9 N/m with the mesh and the thickness.", "The moments are sizes, for each element's outermost atoms, however deep those lie. Each is within a sphere whose radius is about 0.4 of its atom's shortest bond, so a change in that bond at the face changes the value by that alone.", "The slab is bare and stoichiometric. A learned potential (PET-OMat) chose its cut and starting positions, from which r²SCAN relaxed it. A reconstruction may have been missed, and no other thickness was tried.", "The remaining notes are on the crystal's structure and ground state.", "r²SCAN puts the magnetic metals Cr, Fe and Co too low in energy beside many of their compounds, so one that has been made can seem unstable, most of all where that element is among its competing phases.", "r²SCAN can give a metal moments that are too large, or that the real one lacks, and can choose the wrong order.", "r²SCAN's large moments on Cr made several metals' volumes over 5% too large in our tests."], "caution": "The crystal's structure or ground state is in some doubt; see the notes after the results.", "values": {"surface_energy_J_per_m2": 1.13, "work_function_eV": 4.5, "tensile_surface_stress_averaged_over_directions_N_per_m": 2.1, "outer_atoms_move_out_from_slab_middle_A": {"As": 0.17}, "moment_within_spheres_of_topmost_atoms_μB": {"Cr": {"least": 2.25, "greatest": 2.77}}, "their_moment_within_spheres_in_the_crystal_μB": {"Cr": {"least": 2.11, "greatest": 2.53}}}, "structure": {"cell": {"a": 3.228, "b": 10.407, "c": 7.49}, "sites": [["Cr", "4c", 0, 0.0579, 0.25], ["Cr", "8f", 0, 0.3804, 0.0621], ["C", "4a", 0, 0, 0], ["As", "4c", 0, 0.7413, 0.25]], "relaxed_in": "r²SCAN", "starting_structure": "a calculated one from the Materials Project", "slab": {"atoms": 50, "thickness_A": 11.8, "surface_cell": {"a": 7.11, "b": 7.49, "gamma": 90.0}}}, "ground_state": {"method": "r²SCAN", "program": "dft", "energy_above_hull_meV_per_atom": 57, "magnetic_order": "ferrimagnetic"}, "notes_on_the_results": {"notes": ["The cut breaks 18.8 Cr–Cr (2.66 to 2.93 Å), 11.3 Cr–As (2.50 to 2.60 Å) and 7.5 Cr–C (2.07 to 2.11 Å) bonds per nm², for the two new faces together.", "The remaining notes are on the crystal's structure and ground state.", "In its magnetic order, a distortion shifts atoms by up to 0.03 Å, which is averaged out in the structure that is given."]}, "run_times": {"this_property": ["The learned potential PET-OMat, first guess at the structure, which DFT may not use (10 atoms): 10 s on 4 vCPUs (AMD EPYC).", "The learned potential PET-OMat, screening and relaxations of candidate slabs, 3 runs (at most 96 atoms): from 43 s (1 face) to 4.7 min (14 faces) on 16 vCPUs (AMD EPYC), summing to 6.2 min.", "r²SCAN relaxation in a fixed cell, 3 runs (spin-polarised, cell with vacuum): from 2.3 min (20 atoms, 84 k-points, 6 steps) to 6.8 min (70 atoms, 20 k-points, 7 steps) on 16 vCPUs (AMD EPYC), summing to 13 min.", "r²SCAN single point, 5 runs (spin-polarised): from 58 s (10 atoms, 1,530 k-points) to 3.8 min (50 atoms, 64 k-points, cell with vacuum) on 16 vCPUs (AMD EPYC), summing to 11 min.", "r²SCAN single point (70 atoms, 48 k-points, spin-polarised, cell with vacuum): 4.6 min on 32 vCPUs (AMD EPYC).", "Together these used 11 vCPU-hours.", "These runs were for 3 cuts of its faces together."]}}